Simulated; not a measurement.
{"formula": "Ba5P2OS", "space_group": "Cmc2_1", "property": "dielectric response", "method": {"name": "r²SCAN perturbation theory for the field, and r²SCAN+rVV10 finite displacements for the vibrations, at 0 K", "program": "dft", "known_error": "In our tests against measurements, in r²SCAN, electronic permittivities of main-group and closed-shell compounds were typically 4% too high (65 crystals), and static ones from 20 to 40 were 16% off (20, mostly measured at room temperature)."}, "notes": ["In our tests on crystals that have gaps under 1.5 eV and no Pb or Bi, the electronic permittivity was up to 40% off.", "The indices and the reflectance, at normal incidence, hold well below the gap and above the vibrations, and the polarisability is by Clausius and Mossotti's relation. A single permittivity is a mean over directions, and the single index and the reflectance follow from the mean electronic permittivity. The principal indices are listed lowest first, and the birefringence is their spread.", "Tensors have x along a and y in the plane of a and b, and a Born tensor is that of the atom at its site's listed position, with a row for each direction of the field. An element's sites are numbered in the structure's order.", "The listed frequencies are harmonic, at Γ and transverse, with each degenerate set given once. Stability away from Γ wasn't calculated.", "The static permittivity is for a cell that keeps its shape, so it leaves out any part from a piezoelectric strain."], "caution": "Some of these results are doubtful; see the notes after them.", "structure": {"cell": {"a": 4.618, "b": 18.741, "c": 12.985}, "sites": [["Ba", "4a", 0, 0.0063, 0], ["Ba", "4a", 0, 0.1347, 0.2245], ["Ba", "4a", 0, 0.1723, 0.5819], ["Ba", "4a", 0, 0.2116, 0.9023], ["Ba", "4a", 0, 0.4626, 0.2554], ["P", "4a", 0, 0.3711, 0.5361], ["P", "4a", 0, 0.3881, 0.9124], ["O", "4a", 0, 0.041, 0.6771], ["S", "4a", 0, 0.2964, 0.2358]], "relaxed_in": "r²SCAN+rVV10", "starting_structure": "a calculated one from the Alexandria database"}, "values": {"static_permittivity": 23.1, "electronic_permittivity": 6.64, "ionic_permittivity": 16.4, "refractive_index": 2.58, "principal_refractive_indices": [2.542, 2.567, 2.622], "birefringence": 0.08, "reflectance_below_the_gap": 0.194, "electronic_polarisability_Å3_per_formula_unit": 43.8, "static_permittivity_tensor": [[18.9, 0, 0], [0, 23.8, 0], [0, 0, 26.5]], "electronic_permittivity_tensor": [[6.87, 0, 0], [0, 6.46, 0], [0, 0, 6.59]], "born_charges_e": [{"site": "Ba1", "mean": 2.45, "tensor": [[2.66, 0, 0], [0, 2.64, 0.11], [0, 0.16, 2.06]]}, {"site": "Ba2", "mean": 2.56, "tensor": [[2.69, 0, 0], [0, 2.14, 0.12], [0, 0.06, 2.86]]}, {"site": "Ba3", "mean": 2.64, "tensor": [[2.78, 0, 0], [0, 2.59, 0.06], [0, 0.23, 2.54]]}, {"site": "Ba4", "mean": 2.44, "tensor": [[2.66, 0, 0], [0, 2.17, -0.5], [0, -0.43, 2.49]]}, {"site": "Ba5", "mean": 2.66, "tensor": [[2.76, 0, 0], [0, 2.65, 0], [0, 0.11, 2.56]]}, {"site": "P1", "mean": -3.51, "tensor": [[-3.98, 0, 0], [0, -3.31, -0.13], [0, -0.1, -3.25]]}, {"site": "P2", "mean": -3.59, "tensor": [[-3.82, 0, 0], [0, -3.6, -0.01], [0, 0.16, -3.34]]}, {"site": "O", "mean": -2.83, "tensor": [[-2.99, 0, 0], [0, -2.56, -0.01], [0, -0.02, -2.96]]}, {"site": "S", "mean": -2.81, "tensor": [[-2.76, 0, 0], [0, -2.73, 0.02], [0, 0.04, -2.95]]}], "infrared_active_frequencies_cm-1": [24, 40, 42, 50, 53, 55, 63, 64, 65, 74, 80, 82, 82, 87, 88, 94, 95, 101, 108, 116, 118, 122, 135, 140, 145, 150, 155, 160, 176, 176, 181, 187, 188, 201, 215, 220, 223, 239, 246, 291, 335, 377], "permittivity_that_each_adds": [2.12, 0.45, 0.08, 0.39, 0.0, 0.08, 0.1, 0.14, 0.03, 0.13, 0.0, 0.06, 0.35, 0.04, 0.01, 0.0, 1.28, 0.03, 0.05, 0.13, 0.86, 0.04, 1.99, 0.88, 2.53, 0.62, 1.83, 0.03, 0.67, 0.01, 0.09, 0.33, 0.28, 0.0, 0.01, 0.08, 0.0, 0.02, 0.0, 0.42, 0.27, 0.0], "other_optical_frequencies_cm-1": [50, 54, 62, 70, 88, 147, 174, 189, 291], "highest_polar_longitudinal_frequency_cm-1": 378}, "ground_state": {"method": "r²SCAN+rVV10", "program": "dft", "energy_above_hull_meV_per_atom": 49, "magnetic_order": "none"}, "notes_on_the_results": {"notes": ["The least direct gap is only 0.85 eV in r²SCAN+rVV10, whose gaps are usually too narrow, so the electronic permittivity and the figures that grow with it may be too large. In our tests r²SCAN's ε∞ was 7% above measurement in GaAs, but 29% in Cu₂O, whose band edge has d states.", "Of the 16.4 that the ions add to the mean permittivity, 2.53 comes from the vibration at 145 cm⁻¹ (kinetic energy 91% P), 2.12 from that at 24 cm⁻¹ (89% Ba) and 1.99 from that at 135 cm⁻¹ (53% P and 38% Ba). The polar vibrations' mean frequency, weighted by what each adds and taken over inverse squares, is 58 cm⁻¹.", "The lowest optical vibration's kinetic energy is 89% Ba, and the highest one's 89% O.", "The remaining notes are on the crystal's structure and ground state.", "At its size, the gap in r²SCAN+rVV10 is typically 20 to 40% too narrow, by our tests, and can be under half the real one."]}, "run_times": {"this_property": ["r²SCAN+rVV10 finite-difference Γ-point phonons with their ground state, 2 runs (18 atoms): 8.4 min (180 k-points) and 10 min (81 k-points) on 16 vCPUs.", "r²SCAN DFPT permittivity and Born charges with their ground state (18 atoms, 81 k-points, 192-point k-mesh for the density and further k-points of its own for the field's response): 5.9 min on 16 vCPUs (Intel Xeon).", "Together these used 6.5 vCPU-hours."]}}